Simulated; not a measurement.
{"formula": "Tl2BaCeCl8", "space_group": "Pmmm", "property": "effective masses", "method": {"name": "r²SCAN+rVV10 without spin–orbit coupling or phonons, as the bare bands' conductivity masses, averaged over each edge's carriers at 300 K", "program": "The DFT code and BoltzTraP2 26.3.1"}, "notes": ["A carrier's mass is the harmonic mean over directions.", "The distance to the next band is the least at one k-point, among the states within 0.1 eV of the edge.", "Spin–orbit coupling on its heavy atoms can change the masses markedly.", "Values are capped at 50 mₑ. A heavier mass is only rough, and the interpolation's noise can make it far too light.", "Coordinates of k are in the reciprocal axes of the conventional cell.", "The remaining notes are on the crystal's structure and ground state.", "With spin–orbit coupling a gap in r²SCAN+rVV10 is usually too narrow, so it needn't be nearer the real one than the gap without."], "caution": "Some of these results are doubtful; see the notes after them.", "structure": {"cell": {"a": 4.906, "b": 7.438, "c": 9.854}, "sites": [["Tl", "2q", 0, 0, 0.2503], ["Ba", "1f", 0.5, 0.5, 0], ["Ce", "1h", 0.5, 0.5, 0.5], ["Cl", "2m", 0, 0.2488, 0], ["Cl", "2n", 0, 0.2942, 0.5], ["Cl", "4v", 0.5, 0.2769, 0.2809]], "relaxed_in": "r²SCAN+rVV10", "starting_structure": "a calculated one from the Alexandria database"}, "values": {"electron_mass_mₑ": 21, "electron_masses_by_direction_mₑ": {"along a": 7.2, "along b": "over 50", "along c": "over 50"}, "electron_density_of_states_mass_mₑ": 20, "effective_density_of_conduction_states_at_300_K_per_cm3": 2.2e+21, "conduction_bottom_at": "zone-boundary point k = (0.5, 0.5, 0)", "distance_to_the_next_conduction_band_eV": 0.0, "hole_mass_mₑ": 1.1, "hole_masses_by_direction_mₑ": {"along b": 0.74, "along a": 1.3, "along c": 1.7}, "hole_density_of_states_mass_mₑ": 1.1, "effective_density_of_valence_states_at_300_K_per_cm3": 2.9e+19, "valence_top_at": "zone-boundary point k = (0, 0.5, 0)", "distance_to_the_next_valence_band_eV": 0.28}, "ground_state": {"method": "r²SCAN+rVV10", "program": "dft", "energy_above_hull_meV_per_atom": 62, "magnetic_order": "none"}, "notes_on_the_results": {"notes": ["Electrons, whose edge lies at the zone-boundary point k = (0.5, 0.5, 0): 7.24 mₑ along a, 150 along b and 1600 along c, with a harmonic mean of 20.7. Their density-of-states mass, with all bands and valleys, is 19.7 mₑ. At the edge's own wavevector, the next band lies 0.01 eV higher. Among the states within 0.1 eV of the edge, that vertical distance falls to zero.", "HSE06 puts the conduction bottom at zone-boundary point k = (0.5, 0.5, 0.5), so the electrons' masses may differ from these.", "The gap of these bands, 0.40 eV, is well under HSE06's with spin–orbit coupling, 0.98, so their edges may be other states than the real ones, or have other shapes.", "The conduction band may be cerium's 4f, which r²SCAN misplaces.", "The remaining notes are on the crystal's structure and ground state.", "The crystal's relaxation began in space group P2/m with 12 atoms in the primitive cell, and ended within 0.03 Å of the higher symmetry of space group Pmmm.", "In r²SCAN+rVV10, a gap as narrow as this crystal's is often half the real one, or less."], "on_the_method": {"known_error": "We have no test on bands as narrow as its electrons', whose masses depend strongly on the functional, and whose real carriers often hop as small polarons."}}, "run_times": {"this_property": ["r²SCAN+rVV10 single point with band energies, 5 runs (12 atoms, 84 k-points): from 9 s (bands at 52 k-points) to 38 s (bands at 320 k-points) on 16 vCPUs, summing to 1.9 min.", "BoltzTraP2, band interpolation and Boltzmann transport (12 atoms, 9 bands, 534 irreducible k-points): 8 s on 4 vCPUs (AMD EPYC).", "Together these used 31 vCPU-minutes."]}}